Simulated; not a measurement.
{"formula": "Ta6GaAl", "space_group": "R-3", "property": "plasma frequency and Fermi velocity", "method": {"name": "r²SCAN", "program": "The DFT code and BoltzTraP2 26.3.1", "known_error": "In our tests on 28 metals, its plasma frequencies missed the measured ones by 13% in the median and were mostly too high, most of all in the magnets Fe and FeSn, at 1.7 and 2.6 times the measured."}, "notes": ["BoltzTraP2 interpolated the bands from 742 irreducible k-points. The sums over the Fermi surface are at 300 K, without spin–orbit coupling. The plasma frequency is Drude's, unscreened. All electrons are taken to have one mean free path λ, which isn't calculated. Correlations that make electrons heavier are left out."], "structure": {"cell": {"a": 7.372, "c": 8.809}, "sites": [["Ta", "18f", 0.0059, 0.2582, 0.2451], ["Ga", "3a", 0, 0, 0], ["Al", "3b", 0, 0, 0.5]], "relaxed_in": "r²SCAN", "starting_structure": "a calculated one from the Alexandria database"}, "values": {"plasma_frequency_eV": 4.25, "rms_fermi_velocity_1e5_m_per_s": 3.44, "resistivity_times_mean_free_path_1e-16_ohm_m2": 9.94, "lowest_plasma_frequency_eV": 4.24, "highest_plasma_frequency_eV": 4.25, "resistivity_times_mean_free_path_along_best_axis_1e-16_ohm_m2": 9.86, "resistivity_times_mean_free_path_along_worst_axis_1e-16_ohm_m2": 10.1}, "ground_state": {"method": "r²SCAN", "program": "dft", "energy_above_hull_meV_per_atom": 85, "magnetic_order": "none"}, "notes_on_the_results": {"notes": ["The plasma frequency is 4.25 eV in the ab plane and 4.24 along c, with a root mean square of 4.25. On their own k-mesh, these sums have 1.01 states per eV and atom at the Fermi level.", "The resistivity times λ is 9.86 × 10⁻¹⁶ Ω m² in the ab plane and 10.1 along c, with a harmonic mean of 9.94."]}, "run_times": {"this_property": ["r²SCAN single point with band energies (8 atoms, 324 k-points, bands at 112 k-points): 8 s on 4 vCPUs (AMD EPYC).", "r²SCAN single point with band energies, 4 runs (8 atoms, 324 k-points): from 9 s (bands at 320 k-points) to 20 s (bands at 742 k-points) on 16 vCPUs, summing to 54 s.", "BoltzTraP2, band interpolation and Boltzmann transport, 3 runs (8 atoms, 6 bands): from 4 s (250 irreducible k-points) to 9 s (742 irreducible k-points) on 4 vCPUs (AMD EPYC), summing to 19 s.", "Together these used 16 vCPU-minutes."]}}